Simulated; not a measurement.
{"formula": "BiRhS", "space_group": "P2_13", "property": "quasiparticle band gap", "method": {"name": "G₀W₀ from r²SCAN with the DFT code's correction for the incomplete basis, without phonons or spin–orbit coupling, but for the values that name the coupling", "program": "The DFT code, with the basis correction from", "known_error": "In our tests on 13 compounds of Ru, Pd, Os, Ir or Pt, G₀W₀ from r²SCAN with the basis correction and the self-energy's diagonal alone missed 8 measured band gaps by 0.1 eV on average (by 13% in the median) and by 0.3 at worst, and was too wide in 5 and too narrow in 3. It lay from 0.12 eV below to 0.54 eV above the 5 measured optical gaps, which excitons can lower, and differed from them by 10% in the median. Spin–orbit coupling was included in those tests. No compound of Rh was in those tests. In our tests on nine simple compounds of Tl, Pb or Bi, with an extrapolated basis, G₀W₀ from r²SCAN was 0.3 eV too wide on average with spin–orbit coupling."}, "notes": ["For the gap with spin–orbit coupling, each band edge is moved as the coupling moves it in r²SCAN.", "Coordinates of k are in the reciprocal axes of the conventional cell."], "structure": {"cell": {"a": 6.183}, "sites": [["Bi", "4a", 0.3723, 0.3723, 0.3723], ["Rh", "4a", 0.0205, 0.0205, 0.0205], ["S", "4a", 0.6185, 0.6185, 0.6185]], "relaxed_in": "r²SCAN", "starting_structure": "a calculated one from the Materials Project"}, "values": {"band_gap_eV": 0.76, "gap_type": "indirect", "valence_top_at": "near k = (0.35, 0, 0.32)", "conduction_bottom_at": "near k = (0.45, 0.45, 0.45)", "least_direct_gap_eV": 1.11, "least_direct_gap_at": "near k = (0.32, 0, 0.22)", "numerical_error_eV": 0.25, "quasiparticle_weight_at_valence_top": 0.75, "quasiparticle_weight_at_conduction_bottom": 0.74, "gap_between_the_same_states_in_r²SCAN_eV": 0.59, "gap_between_the_same_states_with_bare_exchange_eV": 4.8, "band_gap_with_spin_orbit_eV": 0.62, "least_direct_gap_with_spin_orbit_eV": 0.96}, "ground_state": {"method": "r²SCAN", "program": "dft", "energy_above_hull_meV_per_atom": 0, "band_gap_eV": 0.59, "band_gap_with_spin_orbit_eV": 0.45, "magnetic_order": "none"}, "notes_on_the_results": {"notes": ["On 64 k-points, with the screening and the empty bands cut off at 100 eV, G₀W₀'s gap is an unconverged 1.00 eV between the final edge states. Extrapolating the mesh, from 32 and 64 points, changes that by 0.00 eV. The DFT code's own correction for the incomplete basis, taken from two further runs on that finer mesh, one without it and one with it and with the program's own choice of bands and screening cutoff, changes it by −0.23 eV. An edge lies between the mesh's points, where the correction is interpolated. The numerical error is about ±0.25 eV, mostly from the basis. The basis's share of that error isn't measured for this crystal, but is taken as 40% of the correction, and at least 0.25 eV.", "The compact d levels of Rh converge very slowly with the basis in GW, so where they form a band edge, the gap rests on the DFT code's correction for that basis, and may be off by a few tenths of an eV. Its accuracy isn't established for Rh, where the error may be larger.", "With the coupling, r²SCAN's least direct gap is 0.79 eV. Its bands are taken not to be inverted, since the states on the gap's two sides don't exchange their weights on the elements.", "As is usual, this G₀W₀ takes only the self-energy's diagonal, and linearises the quasiparticle equation. The weights Z are from the runs without the basis correction.", "The DFT code gives the quasiparticle levels and their correction for the basis, and our own scripts extrapolate them in k-points and interpolate them onto a denser mesh of k-points."]}, "run_times": {"this_property": ["G₀W₀@r²SCAN quasiparticle energies with their ground state (12 atoms, 32 k-points, 613 bands, 100 eV screening cutoff): 42 s on 4 vCPUs (AMD EPYC).", "G₀W₀@r²SCAN quasiparticle energies with their ground state (12 atoms, 4×4×4 k-mesh, 613 bands, 100 eV screening cutoff): 42 s on 16 vCPUs (AMD EPYC).", "r²SCAN single point with band energies, 3 runs (12 atoms): from 7 s (5×5×5 k-mesh, bands at 6 k-points) to 10 s (5×5×5 k-mesh, bands at 5 k-points) on 4 vCPUs (AMD EPYC), summing to 26 s.", "G₀W₀@r²SCAN quasiparticle energies without the basis correction, with their ground state (12 atoms, 4×4×4 k-mesh, 613 bands, 100 eV screening cutoff): 5.7 min on 4 vCPUs (Intel Xeon).", "G₀W₀@r²SCAN quasiparticle energies with the basis correction, with their ground state (12 atoms, 4×4×4 k-mesh, 396 bands, 100 eV screening cutoff): 8.2 min on 4 vCPUs (Intel Xeon).", "r²SCAN+SOC single point with band energies, 2 runs (12 atoms, 54 k-points): 12 s (bands at 9 k-points) and 30 s (with a search for the band edges over many further k-points) on 16 vCPUs (AMD EPYC).", "Together these used 83 vCPU-minutes."]}}